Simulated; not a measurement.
{"formula": "MgF2", "space_group": "P4_2/mnm", "property": "point defect", "of": {"defect": "Y on Mg's site"}, "method": {"name": "HSE06 supercell at one k-point, with the atoms held where r²SCAN left them after a search in PBEsol, and corrected for its size", "program": "VASP 6.6.1, with our DFT code for the band gap and the permittivities, and pydefect 0.10.1 for the correction", "known_error": "Twenty donors' levels were 0.13 eV from measured ones on average, but the eight deeper than 0.1 eV were 0.3 off and the worst 1.2."}, "notes": ["Charges from +1 to −1 were calculated, in a supercell of 78 atoms whose images lie 9.7 Å apart. There, at one mean-value k-point, away from Γ, VASP relaxed ten defect structures with PBEsol, and then, with r²SCAN, the best at each charge that the defect held. A relaxation stops, often at its first step in the second functional, once it is predicted to gain under 4 meV more in the first or 8 meV in the second, and that gain is counted. One that runs out of steps may have up to 50 meV left. The size correction (after Kumagai and Oba) uses a static permittivity of 4.6 to 5.4 by axis.", "Only the nearest neighbours are listed, so longer bonds may be left out.", "The remaining notes are on the crystal's structure and ground state.", "The gap of a halide in r²SCAN is typically 25 to 35% too narrow, by our tests."], "caution": "Some of these results are doubtful; see the notes after them.", "structure": {"cell": {"a": 4.622, "c": 3.046}, "sites": [["Mg", "2a", 0, 0, 0], ["F", "4f", 0.303, 0.303, 0]], "relaxed_in": "r²SCAN", "starting_structure": "a calculated one from the Materials Project"}, "values": {"host_band_gap_eV": 9.47, "stable_charges": [1, 0], "further_charges_may_be_stable": true, "transition_levels": [{"charges": "+1/0", "above_valence_band_eV": 8.82, "below_conduction_band_eV": 0.66}]}, "ground_state": {"method": "r²SCAN", "program": "our DFT code", "energy_above_hull_meV_per_atom": 0, "magnetic_order": "none"}, "notes_on_the_results": {"notes": ["VASP then ran HSE06 on two of the defect's structures and on the perfect cell, with the atoms held. Those are the states that were stable in r²SCAN or might become so, and the hybrid hasn't tested any other charge. The valence-band top is the perfect cell's highest level, moved by r²SCAN's step from its k-point to the true top, and the gap of 9.5 eV is HSE06's by our DFT code.", "As the Fermi level rises through the gap, the defect's charge goes from +1 to 0. (+1/0) lies 8.82 eV above the valence-band top and 0.66 eV below the conduction-band bottom. No negative state was found to be stable in the gap (but no starting structure put a second electron into the first one's distortion).", "Counting from the valence-band top, the study from r²SCAN's energies, in the same gap, has (+1/0) at 7.28 eV. That study's energy at a charge of 0 isn't plain r²SCAN's, whose self-interaction tends to spread a carrier. The trapped electron's energy is taken from its orbital, as calculated in the same structure without that carrier. Not all of that study's levels are settled.", "At a charge of +1, it has 6 F at 2.15 to 2.18 Å, where Mg had 6 F at 1.99 Å. At a charge of 0, with one unpaired electron and 89% of the atoms' spin on one Y, it has 6 F at 2.18 to 2.29 Å, where Mg had 6 F at 1.99 Å.", "With self-interaction taken out, the study in r²SCAN traps an electron 2.19 eV from the conduction-band bottom, at a charge of 0. Methods can differ by half an eV or more on such a carrier, even on one structure.", "HSE06 often makes so wide a gap too narrow, by a few tenths of an eV or, in the widest, by over 2 eV, so levels may lie further from one edge or both than is given, and one just inside the true gap may be missed.", "The remaining notes are on the crystal's structure and ground state.", "The crystal's relaxation began in space group Pnnm with 6 atoms in the primitive cell, and ended within 0.03 Å of the higher symmetry of space group P4_2/mnm."]}, "run_times": {"this_property": ["Our DFT code, r²SCAN single point (6 atoms, 128 k-points): 4 s on 4 vCPUs (AMD EPYC).", "Our DFT code, HSE06 single point with band energies (6 atoms, 108 k-points, bands at 2 k-points): 10 s on 16 vCPUs (AMD EPYC).", "Our DFT code, r²SCAN single point with band energies (6 atoms, 490 k-points, bands at 4 k-points): 8 s on 4 vCPUs (AMD EPYC).", "Our DFT code, r²SCAN DFPT Γ-point phonons, permittivity and Born charges with their ground state (6 atoms, 128 k-points, further k-points of its own for the field's response): 13 s on 4 vCPUs (AMD EPYC).", "pydefect, finite-size charge corrections, 17 runs: 2 to 3 s each on 4 vCPUs, summing to 37 s.", "Its runs, timed or not, include those on the perfect crystal, and the semilocal search for the defect's structures."]}}